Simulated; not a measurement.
{"formula": "Sc2NiGeSi", "space_group": "C2/m", "property": "magnetic ordering temperature, exchange couplings and magnons", "method": {"name": "r²SCAN linear response, with a classical Monte Carlo", "program": "The DFT code and UppASD 6.0.2"}, "notes": ["The spins are turned slightly, with all the electrons free to relax, and the energy is mapped on E = −Σ J e·e over pairs of unit vectors, so a positive J favours parallel spins.", "The Curie–Weiss temperature is much rougher than an ordering temperature, and can have the wrong sign where couplings compete.", "A coupling's neighbours are the number of such pairs that an atom of its first site has, on average.", "An element's sites are numbered as they come in the structure.", "The remaining notes are on the crystal's structure and ground state.", "r²SCAN can give a metal moments that are too large, or that the real one lacks, and can choose the wrong order."], "caution": "Some of these results are doubtful; see the notes after them.", "structure": {"cell": {"a": 9.828, "b": 3.986, "c": 9.54, "beta": 118.27}, "sites": [["Sc", "4i", -0.0024, 0, 0.1701], ["Sc", "4i", 0.1841, 0, 0.6058], ["Ni", "4i", 0.2717, 0, 0.1304], ["Ge", "4i", 0.4805, 0, 0.6247], ["Si", "4i", 0.357, 0, 0.9332]], "relaxed_in": "r²SCAN", "starting_structure": "a calculated one from the Open Quantum Materials Database"}, "values": {"curie_temperature_K": 152, "mean_field_temperature_K": 218, "curie_weiss_temperature_K": 218, "model_keeps_the_order": true, "magnon_bandwidth_meV": 275, "mean_spins_with_what_they_induce_μB": {"Sc2": 0.6}, "chief_couplings": [{"pair": "Sc2–Sc2", "distance_Å": 3.2, "neighbours": 1, "J_meV": 7.5}, {"pair": "Sc2–Sc2", "distance_Å": 3.49, "neighbours": 2, "J_meV": 13.6}, {"pair": "Sc2–Sc2", "distance_Å": 3.99, "neighbours": 2, "J_meV": 3.4}, {"pair": "Sc2–Sc2", "distance_Å": 5.11, "neighbours": 2, "J_meV": 1.6}, {"pair": "Sc2–Sc2", "distance_Å": 5.3, "neighbours": 4, "J_meV": 2.0}, {"pair": "Sc2–Sc2", "distance_Å": 6.63, "neighbours": 2, "J_meV": -1.2}, {"pair": "Sc2–Sc2", "distance_Å": 7.13, "neighbours": 1, "J_meV": 0.9}, {"pair": "Sc2–Sc2", "distance_Å": 7.38, "neighbours": 1, "J_meV": 1.8}]}, "ground_state": {"method": "r²SCAN", "program": "dft", "energy_above_hull_meV_per_atom": 2, "magnetic_order": "ferromagnetic"}, "notes_on_the_results": {"notes": ["No d or f shell in it has a moment of over 0.25 μB, so the model takes the atoms with the largest moments for its spins. Such moments needn't act as rigid spins, so its temperatures may be far off.", "In this calculation it is a metal. The moment on Sc1 (0.13 μB) counts as induced, and not as a spin. Induced moments are by Hirshfeld's partitioning.", "All of one atom's couplings add up to: Sc2 +56.4 meV. The model fades them out between 12 and 24 Å, and each sum is of the faded ones, though the chief couplings are given whole.", "In the model this order is stable against every small turn, so no spiral, canting or other order lies lower.", "Moments this small change their size as they turn, which the model leaves out, so the temperatures may be wrong by a factor of two or more.", "The magnons are from linear spin-wave theory without anisotropy, and the stiffness D of ħω = Dq² is 608 meV Å², the geometric mean of three principal values that run from 340 to 990. That is an exchange stiffness A of 1.8 pJ/m. But the long waves depend too much on distant couplings for that to be given as a value. The higher magnons would be broadened by the electrons' spin flips. The model holds these small moments at a fixed size, so its magnons may be far off.", "The response is on a k-mesh of 540 points, with a smearing of 0.1 eV.", "A metal's distant couplings converge slowly. In our test on 142 metals of up to 16 atoms, by the force theorem, a k-mesh 1.5 times as fine, with the couplings faded out by 36 Å, changed the mean-field temperature by a median 1%. It changed those stiffnesses and magnon speeds that we would give as values by a median 3%, and one in ten by over 14%, and it reversed the order's stability against small turns in 9 of the metals."]}, "run_times": {"this_property": ["r²SCAN single point (10 atoms, 120 k-points, spin-polarised, light settings): 15 s on 4 vCPUs (AMD EPYC).", "r²SCAN single point with exchange couplings (10 atoms, 540 k-points, spin-polarised): 9.6 min on 8 vCPUs (Intel Xeon).", "UppASD, classical Heisenberg Monte Carlo temperature scan with the model's ground state and spin waves (2 spins and 703 couplings per cell, supercells of some thousands of spins): 5.5 min on 2 vCPUs (AMD EPYC).", "Together these used 89 vCPU-minutes."]}}